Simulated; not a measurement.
{"formula": "AgCuSe", "space_group": "Cmcm", "property": "elastic stiffness", "method": {"name": "r²SCAN, from the stresses under strains of about 1% with the atoms relaxed, at 0 K", "program": "dft", "known_error": "In our tests of r²SCAN on semiconductors and insulators without moments, the bulk modulus was typically 6% from the measured one (167 crystals), and the shear modulus 4%, mostly too high (57). The strained cells have tetrahedra with Blöchl's correction."}, "notes": ["The constants are the independent ones, in Voigt's notation, with x along a and y in the plane of a and b.", "The first three moduli are a polycrystal's, as Hill's means of Reuss's and Voigt's bounds, and they give the sound speeds and the Debye temperature. The hydrostatic bulk modulus is a single crystal's, in the limit of zero pressure. The minimum conductivity is Cahill's estimate of what vibrations alone would carry in the same solid fully disordered, at high temperature, and isn't the crystal's.", "An elastically stable crystal can still have unstable vibrations.", "The remaining notes are on the crystal's structure and ground state.", "r²SCAN puts Cu's and Ag's filled d levels too high, so such a compound's gap is typically 0.6 to 1.1 eV too narrow, and can close."], "values": {"bulk_modulus_GPa": 44.2, "shear_modulus_GPa": 14.9, "young_modulus_GPa": 40.3, "poisson_ratio": 0.35, "elastically_stable": true, "elastic_constants_GPa": {"C11": 103, "C12": 60.6, "C13": 21.1, "C22": 99.1, "C23": 21.3, "C33": 44.8, "C44": 7.3, "C55": 10.0, "C66": 19.4}, "density_g_per_cm3": 6.92, "hydrostatic_bulk_modulus_GPa": 38.1, "bulk_modulus_bounds_GPa": [38.1, 50.3], "shear_modulus_bounds_GPa": [12.9, 16.9], "universal_anisotropy_index": 1.9, "bulk_over_shear_modulus": 2.96, "young_moduli_along_x_y_z_GPa": [64.2, 61.5, 39.2], "linear_compressibilities_along_x_y_z_per_TPa": [3.6, 3.85, 18.8], "longitudinal_sound_speed_km_per_s": 3.04, "transverse_sound_speed_km_per_s": 1.47, "mean_sound_speed_km_per_s": 1.65, "debye_temperature_K": 181, "minimum_lattice_thermal_conductivity_W_per_m_K": 0.45}, "measured": ["Measured on AgCuSe (eucairite, orthorhombic): density 7.887 g/cm³ (298 K, X-ray density).", "Measured on CuAgSe (eucairite): density 7.7 g/cm³."], "structure": {"cell": {"a": 4.073, "b": 7.248, "c": 8.142}, "sites": [["Ag", "4a", 0, 0, 0], ["Cu", "4c", 0, 0.455, 0.25], ["Se", "4c", 0, 0.7855, 0.25]], "relaxed_in": "r²SCAN", "starting_structure": "a calculated one from the Open Quantum Materials Database"}, "ground_state": {"method": "r²SCAN", "program": "dft", "energy_above_hull_meV_per_atom": 42, "magnetic_order": "none"}, "notes_on_the_results": {"notes": ["The remaining notes are on the crystal's structure and ground state.", "Another structure of this formula, one from Alexandria in space group C2/m, lies 34 meV per atom below the crystal."]}, "run_times": {"this_property": ["r²SCAN relaxation in a fixed cell for the elastic constants, 6 runs (6 atoms, 2,601 k-points): from 22 s to 38 s (both of those: 4 steps) on 16 vCPUs, summing to 2.9 min."]}}